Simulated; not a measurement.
{"formula": "YAu2", "space_group": "I4/mmm", "property": "relaxed structure and ground state", "method": {"name": "r²SCAN", "program": "VASP 6.6.1", "in_general": "The crystal is relaxed with density functional theory in VASP, a plane-wave PAW code, using r²SCAN, a meta-GGA functional, with spin. DFT starts from a learned potential's guess (PET-MAD or PET-OMat) where that lies near the starting structure, and from the starting structure too where the guess goes far. A few collinear magnetic orders are tried wherever a moment survives, and the relaxation keeps the starting symmetry unless such an order lowers it. All this is at 0 K, for perfectly ordered crystals, without zero-point energy, spin–orbit coupling, a Hubbard U or long-range dispersion forces. VASP gives the energies, forces and stresses, and our own optimiser moves the atoms and the cell, with the stress corrected for the finite cutoff."}, "values": {"volume_Å3_per_atom": 20.87, "density_g_per_cm3": 12.8, "formation_energy_eV_per_atom": -0.92, "cohesive_energy_eV_per_atom": 4.56, "band_gap_eV": 0.0, "magnetic_order": "none"}, "structure": {"cell": {"a": 3.729, "c": 9.008}, "sites": [["Y", "2a", 0, 0, 0], ["Au", "4e", 0, 0, 0.3348]], "relaxed_in": "r²SCAN", "starting_structure": "a calculated one from the Materials Project", "before_relaxation": {"space_group": "I4/mmm", "cell": {"a": 3.723, "c": 9.031}, "sites": [["Y", "2a", 0, 0, 0], ["Au", "4e", 0, 0, 0.3349]]}}, "notes_on_the_results": {"notes": ["Relaxed YAu₂: space group I4/mmm, 3 atoms in the primitive cell, 20.87 Å³ per atom, 12.80 g/cm³", "Neighbours: Y has 10 Au (2 at 3.02 and 8 at 3.03 Å). Au has 5 Au (1 at 2.98 and 4 at 3.05 Å) and 5 Y (1 at 3.02 and 4 at 3.03 Å). The shortest Y–Y distance is 3.73 Å.", "Formation energy: −0.920 eV per atom, from hcp Y (space group P6_3/mmc, ferromagnetic in r²SCAN, unlike the real metal; the moments lower it by about 40 meV per atom) and fcc Au (space group Fm-3m).", "Cohesive energy: 4.56 eV per atom, from free atoms. The elements' own are Y 4.13, Au 3.39.", "Magnetism: no moments. No lower state came from starting with parallel spins.", "Band gap (r²SCAN): none, so it is a metal. The density of states at the Fermi level, averaged over about 0.1 eV, is 0.36 per eV per atom."]}, "run_times": {"this_calculation": ["VASP, r²SCAN single point, 3 runs (3 atoms, light settings): from 25 s (75 k-points, spin-polarised) to 52 s (400 k-points, spin-polarised) on 4 vCPUs (Intel Xeon), summing to 1.8 min.", "The learned potential PET-OMat, finite-difference Hessian to precondition DFT's relaxation, 2 runs (3 atoms): 8 to 13 s each on 4 vCPUs.", "VASP, r²SCAN relaxation (3 atoms, 288 k-points, 2 steps): 78 s on 4 vCPUs (Intel Xeon).", "VASP, r²SCAN relaxation (3 atoms, 1,728 k-points, 2 steps): 95 s on 16 vCPUs (Intel Xeon).", "VASP, r²SCAN single point with band energies (3 atoms, 864 k-points, bands at 153 k-points): 2.4 min on 4 vCPUs (Intel Xeon).", "Together these used 49 vCPU-minutes."]}}